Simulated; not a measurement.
{"formula": "BaMg2Bi2", "space_group": "P-3m1", "property": "point defect", "of": {"defect": "C on Bi's site"}, "method": {"name": "HSE06 supercell at one k-point, with the atoms held where r²SCAN+rVV10 left them after a search in PBEsol, and corrected for its size", "program": "VASP 6.6.1, with our DFT code for the band gap and the permittivities, and pydefect 0.10.1 for the correction", "known_error": "Only two deep acceptors' levels were checked, which were 0.06 and 0.13 eV deeper than measured."}, "notes": ["Charges from +1 to −1 were calculated, in a supercell of 50 atoms whose images lie 11.8 Å apart. There, at one mean-value k-point, away from Γ, VASP relaxed eight defect structures with PBEsol, and then, with r²SCAN+rVV10, the best at each charge that the defect held. A relaxation stops, often at its first step in the second functional, once it is predicted to gain under 4 meV more in the first or 8 meV in the second, and that gain is counted. One that runs out of steps may have up to 50 meV left. The size correction (after Kumagai and Oba) uses a static permittivity of 15.5 to 17.2 by axis.", "Only the nearest neighbours are listed, so longer bonds may be left out.", "A shallow level's depth isn't the hybrid's own, since the model takes its mass and permittivity from the study in r²SCAN.", "The remaining notes are on the crystal's structure and ground state.", "The ground state's two gaps alone don't show whether spin–orbit coupling has inverted the bands.", "Without spin–orbit coupling, the gap in r²SCAN+rVV10 of a compound of Pb, Bi or Po can be far wider than the real one, as it is in PbTe and Bi₂Te₃.", "With spin–orbit coupling a gap in r²SCAN+rVV10 is usually too narrow, unless the bands are inverted, so it needn't be nearer the real one than the gap without."], "caution": "Some of these results are doubtful; see the notes after them.", "values": {"host_band_gap_eV": 1.12, "stable_charges": [0, -1], "transition_levels": [{"charges": "0/-1", "above_valence_band_eV": 0.02, "below_conduction_band_eV": 1.1, "kind": "shallow acceptor"}]}, "structure": {"cell": {"a": 4.864, "c": 8.247}, "sites": [["Ba", "1a", 0, 0, 0], ["Mg", "2d", "1/3", "2/3", 0.3778], ["Bi", "2d", "1/3", "2/3", 0.7357]], "relaxed_in": "r²SCAN+rVV10", "starting_structure": "a measured one from the Crystallography Open Database"}, "ground_state": {"method": "r²SCAN+rVV10", "program": "our DFT code", "energy_above_hull_meV_per_atom": 0, "magnetic_order": "none"}, "notes_on_the_results": {"notes": ["VASP then ran HSE06 on two of the defect's structures and on the perfect cell, with the atoms held. Those are the states that were stable in r²SCAN or might become so, and the hybrid hasn't tested any other charge. The valence-band top is the perfect cell's highest level, moved by r²SCAN's step from its k-point to the true top, and the gap of 1.1 eV is HSE06's by our DFT code. These values leave out spin–orbit coupling, which narrows the ground state's gap by 0.59 eV.", "As the Fermi level rises through the gap, the defect's charge goes from 0 to −1. (0/−1) is shallow: no deeper state of its hole was found, and a hydrogen-like model with a calculated band mass of 0.33 free-electron masses binds it by roughly 0.018 eV. No positive state was found to be stable in the gap.", "Counting from the valence-band top, the study from r²SCAN+rVV10's energies, in the same gap, has (0/−1) shallow, about 0.018 eV from the valence-band top by a hydrogen-like model.", "At a charge of −1, it has 4 Mg at 2.21 to 2.27 Å, where Bi had 4 Mg at 2.96 Å and 3 Ba at 3.56 Å (of which 3 Ba are now 3.77 to 3.79 Å away), and lies 0.5 Å off the site.", "In HSE06 some of the charge is in a band at a charge of 0, so that state is left out.", "These further numbers aren't settled. A state at a charge of 0 isn't counted, since some of the charge is in a band. If it is counted, then by HSE06's own states, at 0 and −1, (0/−1) lies 0.01 eV inside the valence band. The energy of so spread a hole depends on the cell. At its one k-point, the perfect crystal's highest filled level lies 0.25 eV below the valence-band top, and the hole gains up to 0.08 eV by exchange with itself."]}, "run_times": {"this_property": ["Our DFT code, r²SCAN single point, 2 runs (5 atoms): 4 s (75 k-points) and 6 s (288 k-points) on 4 vCPUs (AMD EPYC).", "Our DFT code, r²SCAN single point with band energies, 4 runs (5 atoms): from 5 s (75 k-points, bands at 12 k-points) to 8 s (75 k-points, bands at 68 k-points) on 4 vCPUs (AMD EPYC), summing to 26 s.", "Our DFT code, HSE06 single point with band energies (5 atoms, 144 k-points, bands at 2 k-points): 38 s on 16 vCPUs (AMD EPYC).", "Our DFT code, r²SCAN DFPT Γ-point phonons, permittivity and Born charges with their ground state (5 atoms, 196 k-points, 847-point k-mesh for the density and further k-points of its own for the field's response): 57 s on 16 vCPUs (AMD EPYC).", "pydefect, finite-size charge corrections, 8 runs: 2 to 3 s each on 4 vCPUs, summing to 17 s.", "Its runs, timed or not, include those on the perfect crystal, and the semilocal search for the defect's structures."]}}